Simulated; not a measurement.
{"formula": "CuGaSe2", "space_group": "I-42d", "property": "point defect", "of": {"defect": "Mn on Cu's site"}, "method": {"name": "r²SCAN supercell at one k-point, searched from several starting structures in PBEsol, corrected for its size, and set against HSE06's band edges, with the energies of the states that are stable or nearly so from a larger supercell of 128 atoms", "program": "VASP 6.6.1, with our DFT code for the band edges and the permittivity, and pydefect 0.10.1 for the correction", "known_error": "Twenty-nine levels of Ti to Cu, nearly all in tetrahedral semiconductors, were 0.2 eV from measured ones on average, but both in gaps of over 3.5 eV were 0.8 too high; formation energies were 0.5 eV off for Schottky and Frenkel pairs, nearly all in halides, and a like calculation of neutral oxygen vacancies was 0.8 eV off; those tests had no larger supercell."}, "notes": ["Charges from +4 to −2 were calculated, in a supercell of 48 atoms whose images lie 10.5 Å apart. There, at one mean-value k-point, away from Γ, VASP relaxed 34 defect structures with PBEsol, and then, with r²SCAN, the best at each charge that the defect held. A relaxation stops, often at its first step in the second functional, once it is predicted to gain under 4 meV more in the first or 8 meV in the second, and that gain is counted. One that runs out of steps may have up to 50 meV left. The size correction (after Kumagai and Oba) uses a static permittivity of 11.7 to 12.5 by axis.", "Where Mn has a partly filled d or f shell, its levels are less sure, since r²SCAN misplaces such a shell.", "Only the nearest neighbours are listed, so longer bonds may be left out.", "The remaining notes are on the crystal's structure and ground state.", "r²SCAN puts Cu's and Ag's filled d levels too high, so such a compound's gap is typically 0.6 to 1.1 eV too narrow, and can close."], "caution": "Some of these results are doubtful; see the notes after them.", "values": {"host_band_gap_eV": 1.35, "stable_charges": [1, 0], "further_charges_may_be_stable": true, "transition_levels": [{"charges": "+1/0", "above_valence_band_eV": null, "below_conduction_band_eV": null}], "formation_energy_with_fermi_level_at_valence_band_top_eV": {"+1": -0.31, "0": null}, "formation_energy_with_fermi_level_in_mid_gap_eV": 0.36, "growth_for_these_energies": {"favours_the_defect": "most", "chemical_potentials_from_elements_at_0_K_eV": {"Mn": -0.97, "Cu": 0.0}, "in_equilibrium_with": ["solid GaSe from the Materials Project", "solid MnSe from the Materials Project"]}, "unpaired_electrons": {"+1": 5}}, "structure": {"cell": {"a": 5.608, "c": 11.099}, "sites": [["Cu", "4a", 0, 0, 0], ["Ga", "4b", 0, 0, 0.5], ["Se", "8d", 0.2464, 0.25, 0.125]], "relaxed_in": "r²SCAN", "starting_structure": "a measured one from the Crystallography Open Database"}, "ground_state": {"method": "r²SCAN", "program": "our DFT code", "energy_above_hull_meV_per_atom": 0, "magnetic_order": "none"}, "notes_on_the_results": {"notes": ["Aligned by the mean electrostatic potential, HSE06's valence-band top lies 0.58 eV below r²SCAN's, and its conduction-band bottom 0.21 eV above r²SCAN's, whose gap is 0.56 eV with the supercell's settings. Unless it is said below, a deep level stays put while those edges move, so its depth changes by that edge's shift.", "With r²SCAN, VASP also relaxed the states that are stable or nearly so in a larger supercell, of 128 atoms whose images lie 15.8 Å apart, and corrected them likewise. That changed their energies by +0.02 eV at +1. The results include those changes, while the structures and any other state's energy are the first cell's. Counting from the valence-band top, the first cell alone gave (+1/0) not settled.", "The level (+1/0) isn't given: a further electron may well be held like the one before it, but this method can't show how deeply. It isn't known whether the defect can turn negative.", "At a charge of +1, with five unpaired electrons and 96% of the atoms' spin on one Mn, it has 4 Se at 2.52 Å, where Cu had 4 Se at 2.41 Å.", "These further numbers aren't settled. By r²SCAN's own states, at +3, +2, +1, 0, −1 and −2, (+1/0) lies 0.43 eV inside the conduction band.", "These numbers aren't settled, and are only for information. With the Fermi level at the valence-band top, the formation energy came out at 1.03 eV or less at a charge of 0. A bound isn't a run's energy, but that of the next charge with a weakly bound carrier added.", "With the Fermi level at the valence-band top, the formation energy is 2.25 eV at a charge of +2, 3.91 eV at −1 and 6.71 eV at −2. By these runs those charges are never stable, and in a larger cell the defect may not keep them.", "Elemental Mn is taken as antiferromagnetic, body-centred cubic δ-Mn. That came out below α-Mn, the real form at room temperature, in the collinear magnetic orders that we calculated. With the Fermi level less than 0.31 eV above the valence-band top its energy is below zero, so it would form until it had pushed the Fermi level back."]}, "run_times": {"this_property": ["Our DFT code, r²SCAN single point (8 atoms, 75 k-points): 12 s on 4 vCPUs (Intel Xeon).", "Our DFT code, HSE06 single point with band energies (8 atoms, 5×5×5 k-mesh, bands at 1 k-point): 2.5 min on 16 vCPUs (Intel Xeon).", "Our DFT code, r²SCAN single point with band energies (8 atoms, 5×5×5 k-mesh, bands at 4 k-points): 17 s on 4 vCPUs (Intel Xeon).", "Our DFT code, r²SCAN DFPT Γ-point phonons, permittivity and Born charges with their ground state (8 atoms, 245 k-points, 245-point k-mesh for the density and further k-points of its own for the field's response): 2.4 min on 16 vCPUs (Intel Xeon).", "pydefect, finite-size charge corrections, 35 runs: 1 to 3 s each on 4 vCPUs (AMD EPYC), summing to 73 s.", "Its runs, timed or not, include those on the perfect crystal, and any on an element, but not those behind its hull of competing phases."]}}